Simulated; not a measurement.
{"formula": "Ni4PdAlP", "space_group": "P4/mmm", "property": "surface energy and work function", "of": {"face": "(0 0 1)", "terminations": ["PdAl, with 2 Ni at 1.90 Å beneath it as cut", "2 Ni, with P at 1.28 Å beneath it as cut"]}, "method": {"name": "r²SCAN on a slab", "program": "dft", "known_error": "In our r²SCAN tests, work functions were 0.2 eV too low on average and up to 0.7 (37 faces of 16 crystals), and five elements' mean surface energies within 21% of measurement; compounds' are untested."}, "notes": ["The slab has no spin, so any moment that Ni would take up at the face is left out.", "The surface stress is rough: in our test on one face of a metal, it went from 0.8 to 1.9 N/m with the mesh and the thickness.", "The cut breaks 30.6 Ni–Al (2.62 Å) and 30.6 Ni–Pd (2.62 Å) bonds per nm², for the two new faces together.", "The slab's two sides differ, so its energy and stress are their means, and any pair of numbers is in the order of the terminations.", "The slab is bare and stoichiometric. A learned potential (PET-OMat) chose its cut and starting positions, from which r²SCAN relaxed it, with its middle held. A reconstruction may have been missed, and no other thickness was tried."], "values": {"mean_surface_energy_J_per_m2": 2.0, "work_function_eV": [4.73, 5.03], "mean_tensile_surface_stress_averaged_over_directions_N_per_m": 2.3, "outer_atoms_move_out_from_slab_middle_A": [{"Pd": 0.08, "Al": -0.15}, {"Ni": -0.24}]}, "structure": {"cell": {"a": 3.617, "c": 6.359}, "sites": [["Ni", "4i", 0, 0.5, 0.298], ["Pd", "1a", 0, 0, 0], ["Al", "1c", 0.5, 0.5, 0], ["P", "1b", 0, 0, 0.5]], "relaxed_in": "r²SCAN", "starting_structure": "a calculated one from the Open Quantum Materials Database", "slab": {"atoms": 28, "thickness_A": 12.7, "surface_cell": {"a": 5.12, "b": 5.12, "gamma": 90.0}}}, "ground_state": {"method": "r²SCAN", "program": "dft", "energy_above_hull_meV_per_atom": 0, "magnetic_order": "none"}, "notes_on_the_results": {"notes": ["Relaxing forms new Ni–Ni bonds of 2.40 Å, and doubles the face's cell."]}, "run_times": {"this_property": ["The learned potential PET-OMat, first guess at the structure, which DFT may not use (7 atoms): 8 s on 4 vCPUs (AMD EPYC).", "The learned potential PET-OMat, screening and relaxations of candidate slabs, 4 runs (at most 112 atoms): from 45 s (1 face) to 3.3 min (13 faces) on 16 vCPUs, summing to 6.1 min.", "r²SCAN relaxation in a fixed cell, 5 runs (cell with vacuum, 4 steps): from 19 s (28 atoms, 64 k-points) to 2.4 min (56 atoms, 30 k-points) on 16 vCPUs, summing to 4.7 min.", "r²SCAN single point, 8 runs: from 9 s (14 atoms, 11×11×11 k-mesh) to 1.8 min (56 atoms, 60 k-points, cell with vacuum) on 16 vCPUs, summing to 6.2 min.", "r²SCAN single point, 2 runs (7 atoms): 37 s (2,430 k-points) and 60 s (2,520 k-points) on 4 vCPUs (Intel Xeon).", "Together these used 4.7 vCPU-hours.", "These runs were for 5 cuts of its faces together."]}}